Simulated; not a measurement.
{"formula": "AgMg2GaTe4", "space_group": "I-42m", "property": "point defect", "of": {"defect": "Ni on Mg's site"}, "method": {"name": "DD-RSH-CAM supercell at one k-point, with the atoms held where r²SCAN+rVV10 left them after a search in PBEsol, and corrected for its size", "program": "VASP 6.6.1, with our DFT code for the band gap and the permittivities, and pydefect 0.10.1 for the correction", "known_error": "Only four levels of V to Ni in semiconductors were checked, which were 0.5 eV from measured ones on average and up to 1.2."}, "notes": ["Charges from +4 to −2 were calculated, in a supercell of 48 atoms whose images lie 11.9 Å apart. There, at one mean-value k-point, away from Γ, VASP relaxed 31 defect structures with PBEsol, and then, with r²SCAN+rVV10, the best at each charge that the defect held. A relaxation stops, often at its first step in the second functional, once it is predicted to gain under 4 meV more in the first or 8 meV in the second, and that gain is counted. One that runs out of steps may have up to 50 meV left. The size correction (after Kumagai and Oba) uses a static permittivity of 8.9.", "Where Ni has a partly filled d or f shell, its levels are less sure, since its structures and spins come from semilocal functionals, and a hybrid too can misplace such a shell.", "An electron that might trap itself beside it wasn't sought. Only the nearest neighbours are listed, so longer bonds may be left out.", "The remaining notes are on the crystal's structure and ground state.", "r²SCAN+rVV10 puts Cu's and Ag's filled d levels too high, so such a compound's gap is typically 0.6 to 1.1 eV too narrow, and can close.", "With spin–orbit coupling a gap in r²SCAN+rVV10 is usually too narrow, so it needn't be nearer the real one than the gap without."], "caution": "Some of these results are doubtful; see the notes after them.", "values": {"host_band_gap_eV": 2.67, "stable_charges": [0, -1], "transition_levels": [{"charges": "0/-1", "above_valence_band_eV": 2.44, "below_conduction_band_eV": 0.23}]}, "structure": {"cell": {"a": 6.403, "c": 12.398}, "sites": [["Ag", "2a", 0, 0, 0], ["Mg", "4d", 0, 0.5, 0.25], ["Ga", "2b", 0, 0, 0.5], ["Te", "8i", 0.2383, 0.2383, 0.3792]], "relaxed_in": "r²SCAN+rVV10", "starting_structure": "a calculated one from the Alexandria database"}, "ground_state": {"method": "r²SCAN+rVV10", "program": "our DFT code", "energy_above_hull_meV_per_atom": 15, "magnetic_order": "none"}, "notes_on_the_results": {"notes": ["VASP then ran DD-RSH-CAM on seven of the defect's structures and on the perfect cell, with the atoms held. Those are the states that were stable in r²SCAN or might become so, with any other spin that lay lowest in PBEsol but that neither of the two could hold, and the hybrid hasn't tested any other charge. The valence-band top is the perfect cell's highest level, moved by r²SCAN's step from its k-point to the true top, and the gap of 2.7 eV is DD-RSH-CAM's by our DFT code. These values leave out spin–orbit coupling, which narrows the ground state's gap by 0.20 eV. DD-RSH-CAM's share of exact exchange falls from 100% at short range to 15% at long range, which is the inverse of the crystal's electronic permittivity, and is half way between at 0.4 Å.", "As the Fermi level rises through the gap, the defect's charge goes from 0 to −1. (0/−1) lies 2.44 eV above the valence-band top and 0.23 eV below the conduction-band bottom. No positive state was found to be stable in the gap (though the crossing (+1/0) lies only 0.15 eV inside the valence band).", "Counting from the valence-band top, the study from r²SCAN+rVV10's energies, in HSE06's gap of 2.2 eV, has (+1/0) at 0.23 eV; (0/−1) at 1.33 eV. That puts (+1/0) 1.95 eV and (0/−1) 0.85 eV below HSE06's conduction-band bottom.", "At a charge of 0, with two unpaired electrons and 96% of the atoms' spin on one Ni, it has 4 Te at 2.57 to 2.59 Å, where Mg had 4 Te at 2.78 Å. At a charge of −1, with one unpaired electron and 99% of the atoms' spin on one Ni, it has 4 Te at 2.54 to 2.58 Å, where Mg had 4 Te at 2.78 Å.", "In DD-RSH-CAM some of the charge is in a band at a charge of +4 and +2, so those are left out.", "At a charge of +1, DD-RSH-CAM leaves a force of 1.3 eV/Å, net of any in the perfect cell, on an atom of a localised state that misses being stable by 0.15 eV, so that state might gain up to some tenths of an eV by relaxing."]}, "run_times": {"this_property": ["Our DFT code, r²SCAN DFPT permittivity and Born charges with their ground state (8 atoms, 75 k-points, 7×7×7 k-mesh for the density and further k-points of its own for the field's response): 56 s on 16 vCPUs (AMD EPYC).", "Our DFT code, RPA@r²SCAN dielectric matrix at one q-point with its ground state (8 atoms, 4 k-points, 1,060 empty bands, 150 eV screening cutoff): 31 s on 16 vCPUs (AMD EPYC).", "Our DFT code, DD-RSH-CAM single point (8 atoms, 75 k-points): 56 s on 16 vCPUs (AMD EPYC).", "Our DFT code, DD-RSH-CAM's screened stand-in single point with band energies (8 atoms, 75 k-points, bands at 2 k-points): 92 s on 16 vCPUs (AMD EPYC).", "Our DFT code, r²SCAN single point, 2 runs (8 atoms): 10 s (36 k-points) and 12 s (147 k-points) on 4 vCPUs (AMD EPYC).", "Our DFT code, r²SCAN single point with band energies, 3 runs (8 atoms): from 8 s (36 k-points, bands at 3 k-points) to 14 s (36 k-points, bands at 39 k-points) on 4 vCPUs (AMD EPYC), summing to 35 s.", "Our DFT code, HSE06 single point with band energies (8 atoms, 75 k-points, bands at 2 k-points): 93 s on 16 vCPUs (AMD EPYC).", "Our DFT code, r²SCAN DFPT Γ-point phonons, permittivity and Born charges with their ground state (8 atoms, 75 k-points, 7×7×7 k-mesh for the density and further k-points of its own for the field's response): 78 s on 16 vCPUs (AMD EPYC).", "pydefect, finite-size charge corrections, 40 runs: 2 to 3 s each on 4 vCPUs, summing to 88 s.", "Its runs, timed or not, include those on the perfect crystal, and the semilocal search for the defect's structures."]}}